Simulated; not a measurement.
{"subject": "A step of wet etching: the Si–O bond of SiF–O at a corner of the prism Si₆O₉, on the edge between its two triangles, whose other corners bear H, attacked in water by water, helped by H₃PO₄, with 3 further water molecules", "context": "The cluster is a free molecule that stands for one site of SiO₂, with no lattice to hold it. The etchant is met in hot phosphoric acid. Clusters and etchants are crossed systematically, so this needn't be a workable etch, and one step's rate isn't a film's etch rate.", "cluster_smiles": "F[Si:1]12O[SiH]3O[SiH]4O[SiH](O[SiH](O3)O1)O[SiH](O4)[O:2]2", "etchant_smiles": "[OH2:3].OP(O)(O)=O", "numbered_atoms": "1 is the centre, 2 leaves it, and 3 or an atom like it attacks. Protons on N, O, S and halogens are free to move, so the names are of the starting forms.", "total_charge": 0, "method": {"search": "A learned potential (OrbMol-v2), with a correction for the solvent that we fitted to DFT, searched at random for the complexes, intermediates and saddles, with protons passing directly or by way of the other molecules. It kept only paths on which the named etchant breaks the named bond, though a water may bind the centre too, and which leave the cluster's other bonds whole. So an attack by another of the molecules, on another bond or on a capping group may be faster. Most of that search ran on a quicker network that we taught to copy the potential, which then refined the lowest. All structures are closed shells, so no path by way of radicals, or of the solid's own electrons and holes, was searched.", "structures_and_vibrations": "B3LYP-D4 in PySCF, in a C-PCM continuum of water with SMD's radii (but at least 2 Å for metals), then converged the lowest candidates, followed each saddle downhill to both its ends by relaxations in short steps, and gave the vibrations, by differences of its forces. Its basis is def2-SVP on H to F, and def2-TZVP on heavier atoms without the main groups' f functions, with diffuse functions on N, chalcogens and halogens. Every structure, vibration and energy here is from DFT or beyond. ", "energies": "Final energies are single points by PySCF, in the def2-TZVPD basis with density fitting, in SMD's continuum of water at 25 °C, with SMD18's radii for Br and I and at least 2 Å for each metal. Elements past Kr have def2's scalar-relativistic core potentials, and there is no other relativity, no spin–orbit coupling and no counterpoise correction. The second continuum is C-PCM, with 1.2 times the van der Waals radii (1.32 Å for H, and at least 2.4 Å for metals) and no surface tensions. The values in a vacuum are on the same structures. There most ions with two or more negative charges don't bind their last electrons, which only the basis holds in. CCSD(T) is a composite estimate of its basis limit in a vacuum, with ωB97M-V's solvation energy added: Hartree–Fock in quadruple zeta, MP2's correlation extrapolated from triple and quadruple zeta (both by PySCF), and Psi4's DLPNO-CCSD(T) less its local MP2 in triple zeta, with its normal cut-offs, but for a tight one on pairs and looser ones on triples. The bases are jun-cc-pV(n+d)Z for H, B to F and Al to Cl, cc-pwCVnZ for the d block, and aug-cc-pwCVnZ less its highest diffuse shell for the heavier p block, with core potentials from Cu on. The d block's outer cores and the heavier p block's d shells are correlated, and other cores are frozen. On 14 small reactions of ours, the local approximation was 0.014 eV (0.6% of their mean size) from canonical CCSD(T) on average, and at most 0.04 eV (3%), and bound every complex a little too weakly.", "charges_and_bond_orders": "Charges, Wiberg's bond orders (both in intrinsic atomic orbitals) and frontier levels are ωB97M-V's in SMD. Atoms are numbered by their lines in that point's own structure, and angles are in degrees.", "free_energies": "A free energy adds to each method's energy the zero-point and thermal terms of a rigid rotor and harmonic oscillator, with Grimme's free-rotor entropy for soft modes, at 1 mol/L. Each state is the lowest arrangement that was found for it, with no symmetry number or entropy of conformers, so values are for one bond. Changes of conformer and of hydrogen bonds, the moves of protons away from an intermediate's centre or within the reactants' and products' complexes, and a metal's uptake of water are all taken to be fast.", "barriers_and_rates": "The barrier is the largest rise in free energy along the path, from the separate reactants, their complex, or any intermediate that is reached before that rise's top. B3LYP-D4, with estimated thermal terms, judges which minima off the path are so reached. But where such a minimum seemed deep enough to raise the barrier, and its way in lay within about 30 kJ/mol of that top, ωB97M-V at 25 °C settles it for all methods. Every method's barrier is along the path that is lowest by ωB97M-V, which needn't be its own lowest. Rates are Eyring's, with no tunnelling or recrossing. The continuum is that of pure water at 25 °C at every temperature, which is a rough stand-in for a hot or concentrated bath, and its own entropy is counted in the energy. Bringing molecules together costs a gas's entropy here, so a barrier from the separate reactants probably grows too fast with temperature, by roughly 15 kJ/mol in 100 K, and these rates give no reliable activation energy."}, "known_errors": "These calculations missed their check against measurements, in every method. On 31 measured rates of molecules in water, ωB97M-V's barriers are 13 kJ/mol (17%) off on average, which is over a hundredfold in rate. It orders 49 of 53 clearly different pairs of molecules' rates rightly, but its differences are about as far off as the measured ones are large. Against 19 etch rates of Si, Ge and their compounds, each taken as one site's barrier, it's 27 kJ/mol (30%) off, and orders only 16 of 21 clear pairs rightly, so it doesn't predict selectivities. Its 22 activation energies are 30 kJ/mol (51%) too low on average. No molecule tested an oxidation, fluoride's attack on Si, or any bond of Si or Ge but Si–O, and nothing tested HfO₂, ZrO₂, a low-k film or any III–V compound but AlN. For Si–O bonds, ωB97M-V's barriers are 13 kJ/mol (19%) too high on average for four methylsiloxanes with H₃O⁺ and OH⁻, but 30 (30%) too low against six etch rates of silica. Water's own path also runs in such a bath, so a barrier above water's doesn't mean that this etchant slows the step. In our own tests, three new searches in place of the one, with an earlier and less thorough way of following them up, moved 102 barriers by 4 kJ/mol (6%) on average, 13 of them by over 10, and by at most 26. Converging and vibrating the structures again in a triple-zeta basis on every atom moved 21 smaller cases' barriers by 1.2 kJ/mol (1.4%) on average, and by at most 4. The forces leave out the grid's response. Adding it, on a finer grid, moved 34 structures' free energies by 0.3 kJ/mol on average (0.4% of a typical barrier), and by at most 3.", "separate_reactants": {"about": "The zero of every level is the cluster alone at 1 mol/L, and the etchant together with its waters at 1 mol/L, each in the continuum.", "cluster": {"centre": "Si2", "centre's_charge": 2.02, "centre's_neighbours": [{"atoms": "Si2–O3", "group": "O(Si), which leaves", "length_ang": 1.616, "bond_order": 0.73, "charge": -1.01, "hydrogen_bonds_accepted": 0}, {"atoms": "Si2–F1", "group": "F", "length_ang": 1.585, "bond_order": 0.67, "charge": -0.56, "hydrogen_bonds_accepted": 0, "angle_from_the_leaving_atom": 108}, {"atoms": "Si2–O15", "group": "O(Si)", "length_ang": 1.625, "bond_order": 0.73, "charge": -1.01, "hydrogen_bonds_accepted": 0, "angle_from_the_leaving_atom": 111}, {"atoms": "Si2–O16", "group": "O(Si)", "length_ang": 1.625, "bond_order": 0.73, "charge": -1.01, "hydrogen_bonds_accepted": 0, "angle_from_the_leaving_atom": 111}], "highest_filled_eV": -12.079, "lowest_empty_eV": 0.802}, "etchant_with_its_waters": {"molecules": "H₃PO₄ + 4 H₂O", "highest_filled_eV": -11.133}}, "mechanism": "associative: the centre takes a new group, and the bond breaks afterwards", "lowest_path_found": [{"point": "the reactants' complex", "molecules": "Si₆H₅O₉F + H₃PO₄ + 4 H₂O", "free_energy_at_25_C_kJ_per_mol": {"ωB97M-V": 31.0, "PBE0-D3(BJ)": 26.5, "r²SCAN-D4": 26.7, "LC-ωPBE-D3(BJ)": 27.3, "ωB97M-V in C-PCM": 31.3}, "energy_without_thermal_terms_by_ωB97M-V_kJ_per_mol": -27.2, "centre": "Si2", "centre's_charge": 2.01, "centre's_neighbours": [{"atoms": "Si2–O16", "group": "O(Si), which leaves", "length_ang": 1.617, "bond_order": 0.73, "charge": -1.0, "hydrogen_bonds_accepted": 0}, {"atoms": "Si2–F1", "group": "F", "length_ang": 1.584, "bond_order": 0.67, "charge": -0.55, "hydrogen_bonds_accepted": 0, "angle_from_the_leaving_atom": 108}, {"atoms": "Si2–O3", "group": "O(Si)", "length_ang": 1.62, "bond_order": 0.73, "charge": -1.01, "hydrogen_bonds_accepted": 0, "angle_from_the_leaving_atom": 112}, {"atoms": "Si2–O12", "group": "O(Si)", "length_ang": 1.628, "bond_order": 0.73, "charge": -1.01, "hydrogen_bonds_accepted": 0, "angle_from_the_leaving_atom": 110}]}, {"point": "saddle 1", "what": "Between the two ends of its descents, Si2–O24 forms.", "unstable_mode_per_cm": "95i", "that_mode_mostly_changes": ["Si2–O24"], "free_energy_at_25_C_kJ_per_mol": {"ωB97M-V": 54.2, "PBE0-D3(BJ)": 53.4, "r²SCAN-D4": 51.6, "LC-ωPBE-D3(BJ)": 52.9, "ωB97M-V in C-PCM": 55.4}, "energy_without_thermal_terms_by_ωB97M-V_kJ_per_mol": -10.5, "centre": "Si2", "centre's_charge": 1.97, "centre's_neighbours": [{"atoms": "Si2–O16", "group": "O(Si), which leaves", "length_ang": 1.629, "bond_order": 0.7, "charge": -1.0, "hydrogen_bonds_accepted": 0}, {"atoms": "Si2–F1", "group": "F", "length_ang": 1.597, "bond_order": 0.65, "charge": -0.56, "hydrogen_bonds_accepted": 0, "angle_from_the_leaving_atom": 115}, {"atoms": "Si2–O3", "group": "O(Si)", "length_ang": 1.669, "bond_order": 0.66, "charge": -1.01, "hydrogen_bonds_accepted": 0, "angle_from_the_leaving_atom": 102}, {"atoms": "Si2–O12", "group": "O(Si)", "length_ang": 1.636, "bond_order": 0.7, "charge": -1.01, "hydrogen_bonds_accepted": 0, "angle_from_the_leaving_atom": 116}, {"atoms": "Si2–O24", "group": "OH₂", "length_ang": 2.312, "bond_order": 0.2, "charge": -0.7, "hydrogen_bonds_accepted": 1, "angle_from_the_leaving_atom": 80}]}, {"point": "intermediate 1", "what": "an adduct", "molecules": "Si₆H₇O₁₀F + H₃PO₄ + 3 H₂O", "free_energy_at_25_C_kJ_per_mol": {"ωB97M-V": 48.9, "PBE0-D3(BJ)": 45.0, "r²SCAN-D4": 44.3, "LC-ωPBE-D3(BJ)": 43.3, "ωB97M-V in C-PCM": 52.4}, "energy_without_thermal_terms_by_ωB97M-V_kJ_per_mol": -15.6, "centre": "Si2", "centre's_charge": 1.95, "centre's_neighbours": [{"atoms": "Si2–O16", "group": "O(Si), which leaves", "length_ang": 1.647, "bond_order": 0.67, "charge": -1.0, "hydrogen_bonds_accepted": 0}, {"atoms": "Si2–F1", "group": "F", "length_ang": 1.618, "bond_order": 0.62, "charge": -0.58, "hydrogen_bonds_accepted": 0, "angle_from_the_leaving_atom": 118}, {"atoms": "Si2–O3", "group": "O(Si)", "length_ang": 1.702, "bond_order": 0.62, "charge": -1.02, "hydrogen_bonds_accepted": 0, "angle_from_the_leaving_atom": 98}, {"atoms": "Si2–O12", "group": "O(Si)", "length_ang": 1.652, "bond_order": 0.68, "charge": -1.01, "hydrogen_bonds_accepted": 0, "angle_from_the_leaving_atom": 117}, {"atoms": "Si2–O24", "group": "OH₂", "length_ang": 1.996, "bond_order": 0.34, "charge": -0.68, "hydrogen_bonds_accepted": 1, "angle_from_the_leaving_atom": 85}]}, {"point": "saddle 2", "what": "Between the two ends of its descents, H32 moves from O17 to O24.", "unstable_mode_per_cm": "406i", "that_mode_mostly_changes": ["O24–H32", "O17–H32"], "free_energy_at_25_C_kJ_per_mol": {"ωB97M-V": 56.4, "PBE0-D3(BJ)": 51.8, "r²SCAN-D4": 44.8, "LC-ωPBE-D3(BJ)": 50.3, "ωB97M-V in C-PCM": 65.9}, "energy_without_thermal_terms_by_ωB97M-V_kJ_per_mol": -12.5, "centre": "Si2", "centre's_charge": 1.92, "centre's_neighbours": [{"atoms": "Si2–O16", "group": "O(Si), which leaves", "length_ang": 1.684, "bond_order": 0.63, "charge": -1.0, "hydrogen_bonds_accepted": 1}, {"atoms": "Si2–F1", "group": "F", "length_ang": 1.687, "bond_order": 0.52, "charge": -0.64, "hydrogen_bonds_accepted": 0, "angle_from_the_leaving_atom": 90}, {"atoms": "Si2–O3", "group": "O(Si)", "length_ang": 1.785, "bond_order": 0.51, "charge": -1.01, "hydrogen_bonds_accepted": 1, "angle_from_the_leaving_atom": 91}, {"atoms": "Si2–O12", "group": "O(Si)", "length_ang": 1.658, "bond_order": 0.69, "charge": -1.0, "hydrogen_bonds_accepted": 0, "angle_from_the_leaving_atom": 118}, {"atoms": "Si2–O17", "group": "OH₂", "length_ang": 1.718, "bond_order": 0.6, "charge": -0.75, "hydrogen_bonds_accepted": 0, "angle_from_the_leaving_atom": 120}], "other_changing_bonds": [{"atoms": "O17–H32", "length_ang": 1.149, "bond_order": 0.47}, {"atoms": "O24–H32", "length_ang": 1.284, "bond_order": 0.35}]}, {"point": "intermediate 2", "what": "an adduct", "molecules": "Si₆H₆O₁₀F⁻ + H₃PO₄ + H₃O⁺ + 2 H₂O", "free_energy_at_25_C_kJ_per_mol": {"ωB97M-V": 49.3, "PBE0-D3(BJ)": 42.5, "r²SCAN-D4": 37.7, "LC-ωPBE-D3(BJ)": 40.3, "ωB97M-V in C-PCM": 61.7}, "energy_without_thermal_terms_by_ωB97M-V_kJ_per_mol": -19.3, "centre": "Si2", "centre's_charge": 1.91, "centre's_neighbours": [{"atoms": "Si2–O16", "group": "O(Si), which leaves", "length_ang": 1.687, "bond_order": 0.62, "charge": -1.0, "hydrogen_bonds_accepted": 1}, {"atoms": "Si2–F1", "group": "F", "length_ang": 1.701, "bond_order": 0.51, "charge": -0.64, "hydrogen_bonds_accepted": 0, "angle_from_the_leaving_atom": 91}, {"atoms": "Si2–O3", "group": "O(Si)", "length_ang": 1.662, "bond_order": 0.68, "charge": -1.0, "hydrogen_bonds_accepted": 0, "angle_from_the_leaving_atom": 117}, {"atoms": "Si2–O12", "group": "O(Si)", "length_ang": 1.805, "bond_order": 0.48, "charge": -1.0, "hydrogen_bonds_accepted": 1, "angle_from_the_leaving_atom": 90}, {"atoms": "Si2–O24", "group": "OH", "length_ang": 1.685, "bond_order": 0.68, "charge": -0.84, "hydrogen_bonds_accepted": 1, "angle_from_the_leaving_atom": 119}]}, {"point": "saddle 3", "what": "Between the two ends of its descents, Si2–O16 breaks, H33 moves from O18 to O16 and H35 moves from O17 to O21.", "unstable_mode_per_cm": "686i", "that_mode_mostly_changes": ["O16–H33", "O18–H33"], "free_energy_at_25_C_kJ_per_mol": {"ωB97M-V": 71.6, "PBE0-D3(BJ)": 63.7, "r²SCAN-D4": 59.2, "LC-ωPBE-D3(BJ)": 62.6, "ωB97M-V in C-PCM": 71.3}, "energy_without_thermal_terms_by_ωB97M-V_kJ_per_mol": 19.1, "centre": "Si2", "centre's_charge": 1.92, "centre's_neighbours": [{"atoms": "Si2–O16", "group": "OH(Si), which leaves", "length_ang": 1.963, "bond_order": 0.37, "charge": -0.92, "hydrogen_bonds_accepted": 0}, {"atoms": "Si2–F1", "group": "F", "length_ang": 1.676, "bond_order": 0.53, "charge": -0.62, "hydrogen_bonds_accepted": 0, "angle_from_the_leaving_atom": 174}, {"atoms": "Si2–O3", "group": "O(Si)", "length_ang": 1.691, "bond_order": 0.62, "charge": -0.99, "hydrogen_bonds_accepted": 1, "angle_from_the_leaving_atom": 86}, {"atoms": "Si2–O12", "group": "O(Si)", "length_ang": 1.651, "bond_order": 0.68, "charge": -1.01, "hydrogen_bonds_accepted": 0, "angle_from_the_leaving_atom": 90}, {"atoms": "Si2–O24", "group": "OH", "length_ang": 1.648, "bond_order": 0.76, "charge": -0.85, "hydrogen_bonds_accepted": 1, "angle_from_the_leaving_atom": 86}], "other_changing_bonds": [{"atoms": "O16–H33", "length_ang": 1.201, "bond_order": 0.41}, {"atoms": "O17–H35", "length_ang": 1.431, "bond_order": 0.24}, {"atoms": "O18–H33", "length_ang": 1.21, "bond_order": 0.41}, {"atoms": "O21–H35", "length_ang": 1.061, "bond_order": 0.59}]}, {"point": "the products' complex", "molecules": "Si₆H₇O₁₀F + H₃PO₄ + 3 H₂O", "free_energy_at_25_C_kJ_per_mol": {"ωB97M-V": 20.0, "PBE0-D3(BJ)": 9.7, "r²SCAN-D4": 8.6, "LC-ωPBE-D3(BJ)": 18.3, "ωB97M-V in C-PCM": 20.4}, "energy_without_thermal_terms_by_ωB97M-V_kJ_per_mol": -39.5, "centre": "Si2", "centre's_charge": 2.02, "centre's_neighbours": [{"atoms": "Si2–O16", "group": "OH(Si), which leaves", "length_ang": 3.72, "bond_order": 0, "charge": -0.89, "hydrogen_bonds_accepted": 1}, {"atoms": "Si2–F1", "group": "F", "length_ang": 1.592, "bond_order": 0.66, "charge": -0.57, "hydrogen_bonds_accepted": 0}, {"atoms": "Si2–O3", "group": "O(Si)", "length_ang": 1.636, "bond_order": 0.71, "charge": -1.01, "hydrogen_bonds_accepted": 1}, {"atoms": "Si2–O12", "group": "O(Si)", "length_ang": 1.627, "bond_order": 0.73, "charge": -1.01, "hydrogen_bonds_accepted": 0}, {"atoms": "Si2–O24", "group": "OH", "length_ang": 1.609, "bond_order": 0.79, "charge": -0.88, "hydrogen_bonds_accepted": 1}]}], "barrier": {"at_25_C_kJ_per_mol": {"ωB97M-V": 71.6, "PBE0-D3(BJ)": 63.7, "r²SCAN-D4": 59.2, "LC-ωPBE-D3(BJ)": 62.6, "ωB97M-V in C-PCM": 71.3}, "range_over_the_methods_kJ_per_mol": 12.4, "that_range_as_percent_of_ωB97M-V's_barrier": 17, "by_ωB97M-V_it_runs": "from the separate reactants to saddle 3", "its_parts_by_ωB97M-V_kJ_per_mol": {"energy_in_a_vacuum": -34.9, "the_continuum": 54.0, "zero_point_energy": -6.9, "thermal_enthalpy": -0.8, "minus_T_times_entropy": 60.2}, "the_same_rise_by_the_structures'_B3LYP-D4_kJ_per_mol": 52.6}, "rates": [{"celsius": 25, "barrier_by_ωB97M-V_kJ_per_mol": 71.6, "log10_of_the_rate_per_second_with_1_mol_per_L_of_etchant": {"ωB97M-V": 0.3, "PBE0-D3(BJ)": 1.6, "r²SCAN-D4": 2.4, "LC-ωPBE-D3(BJ)": 1.8, "ωB97M-V in C-PCM": 0.3}, "log10_of_the_dilute_rate_constant_from_the_separate_reactants_by_ωB97M-V_L_per_mol_s": 0.3}, {"celsius": 80, "barrier_by_ωB97M-V_kJ_per_mol": 83.4, "log10_of_the_rate_per_second_with_1_mol_per_L_of_etchant": {"ωB97M-V": 0.5, "PBE0-D3(BJ)": 1.7, "r²SCAN-D4": 2.4, "LC-ωPBE-D3(BJ)": 1.9, "ωB97M-V in C-PCM": 0.6}}, {"celsius": 160, "barrier_by_ωB97M-V_kJ_per_mol": 100.7, "log10_of_the_rate_per_second_with_1_mol_per_L_of_etchant": {"ωB97M-V": 0.8, "PBE0-D3(BJ)": 1.8, "r²SCAN-D4": 2.3, "LC-ωPBE-D3(BJ)": 1.9, "ωB97M-V in C-PCM": 0.9}}], "net_reaction": {"about": "That bond's reaction with the neutral reagent, between separate molecules in the continuum with no explicit water, each at 1 mol/L but for water, which is pure. Against eight measured equilibria, ωB97M-V's net reactions are 28 kJ/mol (109%) too favourable for the four in which HF replaces a borate's OH, and 6 (47%) off on average for the rest.", "smiles": "F[Si]12O[SiH]3O[SiH]4O[SiH](O3)O[SiH](O[SiH](O4)O1)O2 + O >> O[SiH]1O[SiH]2O[SiH](O1)O[SiH]1O[SiH](O2)O[Si](O)(F)O1", "free_energy_at_25_C_kJ_per_mol": {"ωB97M-V": 9.4, "PBE0-D3(BJ)": 5.7, "r²SCAN-D4": 3.6, "LC-ωPBE-D3(BJ)": 12.7, "CCSD(T)": 9.4, "ωB97M-V in C-PCM": 10.0}, "energy_without_thermal_terms_by_ωB97M-V_kJ_per_mol": -18.9}, "other_saddles_or_held_points": {"about": "These are the structures' own B3LYP-D4 energies, with no thermal terms, above the reactants' complex. None is on the paths above.", "list": [{"between": ["the products' complex", "an adduct"], "is_a_saddle": true, "energy_kJ_per_mol": 44.5, "changing_bonds_ang": ["Si–O 2.21"]}, {"between": ["intermediate 2", "an adduct"], "is_a_saddle": true, "energy_kJ_per_mol": 47.9, "changing_bonds_ang": ["Si–O 2.71"]}, {"between": ["the reactants' complex", "an adduct"], "is_a_saddle": true, "energy_kJ_per_mol": 48.9, "changing_bonds_ang": ["Si–O 1.96", "Si–O 3.27"]}, {"between": ["the products' complex", "an adduct"], "is_a_saddle": true, "energy_kJ_per_mol": 56.5, "changing_bonds_ang": ["Si–O 2.47"]}, {"between": ["an adduct", "an adduct"], "is_a_saddle": true, "energy_kJ_per_mol": 69.3, "changing_bonds_ang": ["O–H 1.15", "O–H 1.29"]}]}, "starts_in_the_search": 9913, "series": ["SiF with three bridges to a siloxane cage, in which what changes is the cage", "SiF–O at a corner of the prism Si₆O₉, on the edge between its two triangles, whose other corners bear H with each etchant"], "structures_ang": {"the separate cluster": ["F -3.534 -0.236 1.467", "Si -2.074 -0.134 0.859", "O -1.112 -1.133 1.688", "Si 0.473 -1.565 1.645", "O 0.804 -2.134 0.140", "Si 1.391 -1.396 -1.209", "O 2.193 -0.066 -0.668", "Si 2.043 0.819 0.710", "O 1.376 -0.203 1.815", "O 0.990 2.040 0.434", "Si -0.552 2.251 -0.058", "O -0.742 1.543 -1.529", "Si -1.203 0.032 -1.981", "O 0.125 -0.905 -2.122", "O -2.101 -0.536 -0.715", "O -1.536 1.396 0.958", "H 0.743 -2.547 2.686", "H 2.254 -2.279 -1.983", "H 3.322 1.352 1.161", "H -0.896 3.666 -0.075", "H -1.964 0.034 -3.223"], "the reactants' complex": ["F 2.129 1.988 -0.259", "Si 1.777 0.908 0.845", "O 0.181 0.880 1.123", "Si -0.674 0.597 2.503", "O -0.975 -1.005 2.604", "Si -0.160 -2.417 2.594", "O 0.930 -2.417 3.818", "Si 2.503 -1.942 3.900", "O 2.555 -0.364 4.317", "Si 1.990 1.081 3.806", "O 0.351 1.009 3.723", "O 2.494 1.307 2.250", "O 3.067 -2.096 2.360", "Si 2.320 -2.065 0.904", "O 0.738 -2.469 1.197", "O 2.323 -0.528 0.343", "O -1.452 -0.212 -5.090", "O -2.168 -0.533 -0.519", "P -1.203 -1.039 -1.646", "O -0.783 -2.481 -1.151", "O -2.067 -1.364 -2.905", "O -0.056 -0.132 -1.922", "O -1.315 2.459 -4.699", "O -2.653 2.000 -0.495", "O -0.507 2.498 -2.083", "H -1.915 1.356 2.548", "H -1.083 -3.542 2.672", "H 3.269 -2.743 4.845", "H 2.454 2.148 4.683", "H 2.935 -2.958 -0.066", "H -1.811 -0.888 -3.785", "H -2.131 -0.371 -5.765", "H -2.388 0.466 -0.521", "H -0.268 -2.496 -0.312", "H 0.242 3.020 -1.758", "H -0.653 2.877 -5.271", "H -1.409 0.777 -4.980", "H -1.913 2.343 -1.058", "H -3.468 2.234 -0.967", "H -0.237 1.545 -2.002", "H -0.972 2.571 -3.779"], "saddle 1": ["F -2.222 -3.324 1.021", "Si -1.208 -2.101 1.183", "O -0.910 -2.233 2.820", "Si -0.648 -1.186 4.039", "O 0.967 -1.047 4.290", "Si 2.262 -0.663 3.375", "O 1.992 0.808 2.685", "Si 1.385 1.265 1.236", "O -0.221 1.557 1.385", "Si -1.543 0.779 1.988", "O -1.205 0.275 3.511", "O -1.787 -0.573 1.098", "O 1.584 -0.044 0.240", "Si 1.752 -1.661 0.587", "O 2.353 -1.713 2.111", "O 0.273 -2.330 0.543", "O -0.057 -3.003 -2.995", "O -0.103 1.754 -3.959", "P 0.020 0.499 -3.045", "O 1.481 0.576 -2.426", "O 0.018 -0.660 -4.096", "O -1.012 0.371 -1.978", "O 0.207 3.976 -2.748", "O -1.743 -2.011 -1.064", "O -1.079 3.778 -0.371", "H -1.296 -1.588 5.283", "H 3.477 -0.673 4.179", "H 2.044 2.442 0.689", "H -2.689 1.676 1.938", "H 2.633 -2.312 -0.373", "H -0.462 -3.686 -3.551", "H -0.702 -2.833 -2.267", "H 0.025 2.657 -3.474", "H 1.531 0.334 -1.471", "H -0.005 -1.604 -3.702", "H 1.148 4.144 -2.584", "H -0.214 3.915 -1.850", "H -2.688 -2.137 -1.238", "H -1.525 -1.096 -1.403", "H -1.067 4.592 0.156", "H -0.766 3.083 0.236"], "intermediate 1": ["F -2.818 -2.171 1.282", "Si -1.502 -1.231 1.225", "O -1.214 -1.360 2.898", "Si -0.730 -0.411 4.113", "O 0.856 -0.696 4.443", "Si 2.224 -0.719 3.557", "O 2.390 0.742 2.809", "Si 1.948 1.290 1.333", "O 0.490 2.034 1.433", "Si -1.008 1.665 2.024", "O -0.850 1.147 3.570", "O -1.603 0.417 1.162", "O 1.769 -0.058 0.387", "Si 1.503 -1.650 0.794", "O 2.052 -1.802 2.331", "O -0.091 -1.905 0.707", "O -0.712 -3.012 -2.475", "O -0.086 0.762 -4.273", "P 0.094 1.114 -2.771", "O 0.574 2.601 -2.828", "O 1.309 0.203 -2.318", "O -1.100 0.929 -1.896", "O -0.678 -1.647 -4.808", "O -1.973 -1.163 -0.714", "O 0.320 4.043 -0.702", "H -1.499 -0.597 5.341", "H 3.374 -1.028 4.397", "H 2.922 2.211 0.760", "H -1.851 2.851 1.921", "H 2.213 -2.541 -0.116", "H 0.189 -3.200 -2.172", "H -1.097 -2.432 -1.786", "H -0.346 -0.218 -4.490", "H 0.452 3.152 -1.977", "H 1.474 0.169 -1.346", "H -1.568 -1.725 -5.186", "H -0.702 -2.166 -3.957", "H -2.925 -1.198 -0.905", "H -1.611 -0.336 -1.194", "H -0.553 4.465 -0.660", "H 0.363 3.472 0.088"], "saddle 2": ["F 1.512 -0.705 -2.583", "Si 1.158 -0.642 -0.935", "O 0.605 -0.694 0.761", "Si 1.237 -0.683 2.256", "O 0.828 0.739 2.974", "Si 0.854 2.298 2.485", "O 2.416 2.729 2.186", "Si 3.309 2.651 0.806", "O 4.097 1.221 0.762", "Si 3.735 -0.379 0.736", "O 2.874 -0.739 2.090", "O 2.766 -0.680 -0.536", "O 2.223 2.696 -0.427", "Si 0.614 2.351 -0.510", "O 0.076 2.424 1.043", "O 0.436 0.865 -1.143", "O 0.241 -2.074 -1.187", "O -3.303 0.742 -0.962", "P -3.177 -0.388 0.102", "O -4.457 -0.082 0.973", "O -3.119 -1.768 -0.461", "O -1.986 -0.074 1.075", "O -1.665 0.630 -2.971", "O -1.631 -2.094 -2.722", "O -1.151 -3.384 0.569", "H 0.764 -1.778 3.101", "H 0.250 3.151 3.502", "H 4.268 3.747 0.727", "H 4.972 -1.151 0.676", "H -0.102 3.314 -1.342", "H -0.182 -2.534 -0.389", "H -0.569 -2.106 -2.000", "H -2.686 0.700 -1.770", "H -4.580 -0.664 1.743", "H -1.970 -2.887 0.334", "H -1.782 1.263 -3.696", "H -0.811 0.845 -2.538", "H -2.313 -2.076 -2.000", "H -1.671 -1.178 -3.087", "H -1.021 -3.233 1.517", "H -1.060 -0.374 0.841"], "intermediate 2": ["F -0.553 -3.761 0.514", "Si -0.680 -2.070 0.657", "O -0.852 -2.206 2.304", "Si -0.766 -1.313 3.657", "O 0.792 -1.269 4.170", "Si 2.252 -0.849 3.573", "O 2.230 0.750 3.183", "Si 1.867 1.510 1.769", "O 0.268 1.852 1.751", "Si -1.086 0.916 1.768", "O -1.224 0.214 3.248", "O -0.877 -0.276 0.683", "O 2.197 0.422 0.582", "Si 2.273 -1.223 0.582", "O 2.500 -1.646 2.158", "O 0.886 -1.885 0.056", "O 0.784 -2.551 -2.677", "O -1.684 1.577 -3.610", "P -1.287 0.386 -2.807", "O -0.295 0.742 -1.632", "O -0.559 -0.639 -3.730", "O -2.545 -0.277 -2.155", "O -1.223 3.959 -3.015", "O -1.969 -2.096 -0.429", "O 0.395 3.427 -1.172", "H -1.606 -1.845 4.725", "H 3.292 -1.145 4.552", "H 2.641 2.736 1.609", "H -2.237 1.773 1.489", "H 3.375 -1.678 -0.261", "H 0.343 -3.411 -2.762", "H 0.869 -2.397 -1.712", "H -1.439 2.974 -3.304", "H -0.505 0.330 -0.725", "H -0.052 -1.414 -3.283", "H -0.778 4.405 -3.759", "H -0.532 3.854 -2.232", "H -2.180 -2.982 -0.763", "H -2.361 -1.010 -1.468", "H 0.272 2.454 -1.241", "H 0.056 3.664 -0.294"], "saddle 3": ["F -2.133 0.715 2.414", "Si -0.622 0.545 1.709", "O -1.243 -0.353 0.417", "Si -1.711 -1.935 0.467", "O -0.694 -2.774 -0.501", "Si 0.906 -3.067 -0.642", "O 1.448 -3.752 0.749", "Si 2.041 -3.098 2.138", "O 0.821 -2.944 3.214", "Si -0.507 -1.985 3.239", "O -1.512 -2.438 2.016", "O -0.022 -0.468 2.866", "O 2.548 -1.588 1.725", "Si 2.258 -0.620 0.440", "O 1.701 -1.623 -0.759", "O 1.094 0.495 0.757", "O -2.817 3.510 -1.644", "O 0.917 1.938 -1.168", "P 0.068 1.668 -2.399", "O 0.910 1.293 -3.644", "O -0.727 2.906 -2.857", "O -0.921 0.479 -2.117", "O -2.354 3.971 0.944", "O -0.414 2.179 1.740", "O 2.443 -0.723 -3.367", "H -3.083 -2.125 0.012", "H 1.165 -3.908 -1.804", "H 3.116 -3.906 2.701", "H -1.168 -2.099 4.535", "H 3.470 0.057 -0.013", "H -3.452 2.779 -1.711", "H 0.441 2.534 1.457", "H 1.002 1.217 -0.199", "H -2.670 3.653 -0.665", "H -1.606 3.154 -2.317", "H -3.135 3.862 1.508", "H 3.383 -0.481 -3.342", "H -1.049 0.211 -1.167", "H 1.553 0.492 -3.534", "H -1.695 3.324 1.286", "H 2.248 -1.093 -2.481"], "the products' complex": ["F -3.665 -0.618 1.495", "Si -2.076 -0.703 1.501", "O -1.620 -2.148 0.883", "Si -0.916 -3.494 1.551", "O 0.555 -3.679 0.879", "Si 2.049 -3.018 0.884", "O 2.464 -2.642 2.427", "Si 2.325 -1.243 3.282", "O 0.877 -1.227 4.036", "Si -0.672 -1.720 3.961", "O -0.748 -3.147 3.146", "O -1.532 -0.659 3.033", "O 2.372 -0.043 2.164", "Si 2.265 -0.012 0.525", "O 1.985 -1.584 0.073", "O 0.987 0.917 0.147", "O -1.110 4.865 -3.671", "O 0.345 1.851 -2.167", "P -0.953 1.469 -2.815", "O -0.937 0.036 -3.434", "O -1.364 2.358 -4.019", "O -2.164 1.571 -1.803", "O 0.692 4.548 -1.672", "O -1.560 0.540 0.618", "O -0.297 -1.863 -1.840", "H -1.725 -4.686 1.331", "H 2.996 -3.947 0.279", "H 3.393 -1.105 4.266", "H -1.236 -1.826 5.301", "H 3.500 0.474 -0.091", "H -0.452 4.895 -2.925", "H -0.572 0.698 0.534", "H 0.819 1.277 -0.784", "H -1.918 5.276 -3.324", "H -1.295 3.383 -3.882", "H 1.596 4.813 -1.901", "H -0.946 -1.943 -1.119", "H -2.006 1.179 -0.903", "H 0.548 -1.696 -1.383", "H 0.669 3.571 -1.794", "H -0.672 -0.717 -2.789"]}, "run_times": ["search by a learned potential (OrbMol-v2) plus a model of solvation (41 atoms): 834 s on 32 vCPUs (Intel Xeon).", "convergence of saddles, with the descents to their ends, by B3LYP-D4 in C-PCM water, in PySCF, 11 runs (41 atoms): 1,869 to 6,532 s each on 32 vCPUs (AMD EPYC, Intel Xeon).", "relaxation of the lowest candidates by B3LYP-D4 in C-PCM water, in PySCF, 4 runs (41 atoms): 1,667 to 3,385 s each on 32 vCPUs (AMD EPYC, Intel Xeon).", "vibrations by B3LYP-D4 in C-PCM water, in PySCF, 23 runs (21 to 41 atoms): 636 to 3,451 s each on 32 vCPUs (AMD EPYC, Intel Xeon).", "def2-TZVPD single points in PySCF, in four functionals in SMD water, and in ωB97M-V also in C-PCM and a vacuum, 11 runs (41 atoms): 1,051 to 1,687 s each on 32 vCPUs (AMD EPYC, Intel Xeon).", "search by a learned potential (OrbMol-v2) plus a model of solvation, 3 runs (20 to 24 atoms): 199 to 636 s each on 16 vCPUs (AMD EPYC, Intel Xeon).", "relaxation of the lowest candidates by B3LYP-D4 in C-PCM water, in PySCF, 2 runs (21 to 24 atoms): 70 to 444 s each on 16 vCPUs (AMD EPYC).", "relaxation of the lowest candidates by B3LYP-D4 in C-PCM water, in PySCF (20 atoms): 182 s on 8 vCPUs (AMD EPYC).", "vibrations by B3LYP-D4 in C-PCM water, in PySCF (20 atoms): 343 s on 16 vCPUs (AMD EPYC).", "search by a learned potential (OrbMol-v2) plus a model of solvation (3 atoms): 10 s on 4 vCPUs (AMD EPYC).", "relaxation of the lowest candidates by B3LYP-D4 in C-PCM water, in PySCF (3 atoms): 17 s on 4 vCPUs (AMD EPYC).", "vibrations by B3LYP-D4 in C-PCM water, in PySCF (3 atoms): 7 s on 4 vCPUs (AMD EPYC).", "def2-TZVPD single points in PySCF, in four functionals in SMD water, and in ωB97M-V also in C-PCM and a vacuum, 2 runs (21 to 24 atoms): 558 to 783 s each on 8 vCPUs (AMD EPYC).", "def2-TZVPD single points in PySCF, in four functionals in SMD water, and in ωB97M-V also in C-PCM and a vacuum, 2 runs (3 to 20 atoms): 18 to 464 s each on 4 vCPUs (AMD EPYC, Intel Xeon)."]}